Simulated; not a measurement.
{"kind": "the pinning of a ferroelectric domain wall by a point defect", "material": "BaTiO₃", "phase": "the tetragonal perovskite (P4mm), whose non-polar parent is cubic", "condition": "a bulk crystal with a and b held at SrTiO₃'s measured lattice constant (doi:10.1007/s002690000103) and c relaxed, as in an epitaxial film", "wall": "180° wall on (100)", "defect": "Sc in place of Ti, with a charge of −1", "site": "at (0.5, 0.5, 0.5) of the non-polar parent's cell", "method": "Plane-wave PAW DFT at 0 K, with no applied field and no zero-point energy, in our DFT code, whose builds are named with the runs below. The main method is r²SCAN+rVV10, on whose forces the structures were relaxed. The periodic cell has 180 sites and two walls, and is 35 Å long. Its vectors are held at the clean cell's, midway through a step. The defect repeats every 7.8 Å along the wall, one to 65 Å², and every energy is for that area. A uniform background balances its charge, with no correction. Its images make a charged sheet, whose field can attract a wall that is more polarisable than a domain. One wall was put at 4 places, 3.9 Å apart. At each, the defect began on its own site, wherever the switching had carried that, and its diffusion wasn't searched. Deep in a domain the defect lies 9.7 Å or more from either wall. Each time DFT relaxed it, the learned potential PET-MAD then relaxed 11 shaken copies, and DFT tried the lowest other forms that it found, and those from the wall's other places, if any. A wall's stated distance leaves out any slide or lean of under a fifth of a step. At its lowest place, the host's moves and any empty site count from a clean cell whose wall lies only about there, which can shift them by 0.1 Å or more. A climbing elastic band joins each place to the next. It began on the clean wall's path, and on another too where PET-MAD found a lower one from other orders of the moving rows. The wall was held flat, so that all the rows of atoms in one plane reverse together, and PET-MAD proposed the band's steps. A wall that moves row by row meets lower barriers. The values in r²SCAN, PBEsol, LDA and HSE06 are single points on the main method's structures, which tend to agree better than separate relaxations would. In one test such points' barriers in the LDA and HSE06 changed by 15 mJ/m² with the cell's length, or about a fifth of a typical 180° wall's. Our DFT code's energies are on a shifted 3×3×1 k-mesh, where the relaxations and the images of the bands had 2×2×1, at a cutoff of 540 eV (510 in HSE06). Its search for lower electronic states was on for each of those points, which were closed shells, without spin.", "numerical_checks": "For 55 cases in AlN, GaN and ZnO, a cell of 1.5 or 2 times the area, with longer columns, changed 54 bindings by 0.012 eV on average (7% of their mean size, and 0.15 eV at most, though some under 0.04 eV rose by half or more), and one by 0.22 eV, or 46% (GaN's N vacancy with a charge of +3, which took another form in the wider cell). But the barrier through the defect, less the clean wall's, fell in 46 of the 47 that have one, on average by about 100% of its mean size, and in nine enough to change its sign. For three defects in PbTiO₃, at 2.25 times the area, those two changes were 27% and 87%. For six at HfO₂'s Pbca wall, at twice the area, they were 7% and 104%, and for a charged vacancy the second changed sign. At another of HfO₂'s (010) walls three bindings fell by 8 to 38%, most for a charged vacancy that had held the wall partway through a step. So barriers, and such bindings, hold only for the cell that is named. Other walls of fluorites, and the niobates, hadn't been compared so. In 16 cases VASP's bindings on the same structures differed by 4% on average. Three times as many shaken copies changed none of 15 defects in AlN, HfO₂ and PbTiO₃ by over 1 meV, but shakes can miss a lower form altogether. Only fluorites can have had such starts, and the method says if they did. ", "series": ["The 180° wall on (100), in BaTiO₃, a bulk crystal with a and b held at SrTiO₃'s measured lattice constant (doi:10.1007/s002690000103) and c relaxed, as in an epitaxial film, with a defect at (0.5, 0.5, 0.5) of the non-polar parent's cell, in a supercell of 180 sites, changing the defect"], "lab_check": "No measured barrier or binding energy was found, nor any directly measured wall energy, so those are unchecked. The check on walls' widths was missed. In the main method PbTiO₃'s 90° wall has a width 2ξ of 3.5 Å, against 10 to 15 Å imaged at room temperature (65 to 77% less), and its energy of 70 mJ/m² is 40% above an estimate from those images (both as quoted in arXiv:cond-mat/0109257). Its 180° wall on SrTiO₃'s lattice goes from −90% to +90% in 1.4 cells, against 2 to 3 (arXiv:2209.01912). BaTiO₃'s 90° wall couldn't be compared, since its unstrained tetragonal phase is unstable at 0 K. PbTiO₃'s c/a is 1.086 in the main method and 1.167 in plain r²SCAN, against 1.064 at room temperature (2 and 10% more; doi:10.1107/S2052520616005114). Fe paired with an oxygen vacancy pins walls more than Nb does, as the hardening of PZT suggests (PMC5458888).", "frame": "The wall lies in the xy plane, with the domain A above it and B below, and a step moves it upwards, so that B grows. From the non-polar parent, A's cations are shifted against its anions towards +x, and B's towards −x, and at a 90° wall both towards +z as well. A row is a line of atoms along x.", "meanings": "The binding energy is how far the lowest of the wall's places lies below the defect deep in the domain that it prefers. It's about zero or negative for a defect that repels the wall. The highest climb is the largest rise from any place to a later one as the wall passes, where steps beyond those calculated are taken to have the clean barrier.", "binding_energy_eV": {"r²SCAN+rVV10": 0.031, "r²SCAN": 0.031, "PBEsol": 0.03, "LDA": 0.031, "HSE06": 0.032}, "energy_deep_in_B_less_that_deep_in_A_eV": {"r²SCAN+rVV10": 0.0, "r²SCAN": 0.0, "PBEsol": -0.001, "LDA": -0.001, "HSE06": -0.001}, "clean_wall's_barrier_eV": {"r²SCAN+rVV10": 0.321, "r²SCAN": 0.337, "PBEsol": 0.335, "LDA": 0.378, "HSE06": 0.435}, "barrier_of_the_step_through_the_defect_upwards_and_downwards_eV": {"r²SCAN+rVV10": [0.155, 0.155], "r²SCAN": [0.163, 0.163], "PBEsol": [0.165, 0.165], "LDA": [0.186, 0.186], "HSE06": [0.206, 0.206]}, "highest_climb_to_pass_the_defect_upwards_and_downwards_eV": {"r²SCAN+rVV10": [0.352, 0.353], "r²SCAN": [0.368, 0.369], "PBEsol": [0.365, 0.366], "LDA": [0.409, 0.41], "HSE06": [0.467, 0.468]}, "agreement": "The methods agree on the sign of the defect's binding energy to the wall, and span 6% of the largest value. The methods agree on the sign of the barrier of the step through the defect, as the mean of its two directions, less the clean wall's, and span 28% of the largest value. The methods agree on the sign of the highest climb to pass the defect, in the harder direction, less the clean wall's barrier, and span 6% of the largest value.", "as_the_wall_passes": {"states": ["defect deep in A", "wall 5.8 Å below the defect", "top of band 1", "wall 1.9 Å below the defect", "top of band 2", "wall 1.9 Å above the defect", "top of band 3", "wall 5.8 Å above the defect", "defect deep in B"], "energies_eV": {"r²SCAN+rVV10": [0.0, 0.0, 0.296, -0.031, 0.124, -0.031, 0.295, 0.0, 0.0], "r²SCAN": [0.0, 0.0, 0.312, -0.032, 0.131, -0.031, 0.311, 0.0, 0.0], "PBEsol": [0.0, 0.001, 0.313, -0.031, 0.134, -0.031, 0.312, 0.0, -0.001], "LDA": [0.0, 0.001, 0.355, -0.032, 0.154, -0.032, 0.354, 0.0, -0.001], "HSE06": [0.0, 0.001, 0.405, -0.033, 0.174, -0.033, 0.404, 0.001, -0.001]}}, "in_r²SCAN+rVV10": {"clean_wall_energy_mJ_per_m2": 18, "single_domain": {"lattice_Å": {"a": 3.905, "c": 4.159}, "tensile_stress_GPa": {"a": -4.9, "c": 0.0}, "change_of_polarisation_as_the_wall_passes_by_Berry_phases_µC_per_cm2": 86.8}, "deep_in_A": {"Sc in place of Ti": {"distances_to_the_nearest_counter_ions_Å": [2.03, 2.03, 2.07, 2.07, 2.11, 2.25], "Bader_charge": 2.07}, "furthest_move_of_a_host_atom": "O, by 0.19 Å"}, "deep_in_B": {"Sc in place of Ti": {"distances_to_the_nearest_counter_ions_Å": [2.03, 2.04, 2.07, 2.07, 2.11, 2.25], "Bader_charge": 2.07}, "furthest_move_of_a_host_atom": "O, by 0.19 Å"}, "at_the_lowest_of_the_wall's_places": {"Sc in place of Ti": {"distances_to_the_nearest_counter_ions_Å": [2.03, 2.03, 2.07, 2.07, 2.15, 2.22], "Bader_charge": 2.07}, "furthest_move_of_a_host_atom": "O, by 0.19 Å"}}, "from_the_last_filled_level_to_the_first_empty_one_on_the_k-mesh_deep_in_A_deep_in_B_and_at_the_lowest_place_eV": {"r²SCAN+rVV10": [2.51, 2.51, 2.51], "HSE06": [3.6, 3.6, 3.6], "with_the_walls_and_no_defect": {"r²SCAN+rVV10": 2.52, "HSE06": 3.63}}, "structure_in_r²SCAN+rVV10": {"about": "The atoms within 3.9 Å of the defect at the lowest of the wall's places, in Å from it.", "atoms": ["Sc 0.000 0.000 0.000", "O -0.073 2.033 -0.003", "O -0.072 -2.033 -0.003", "O 0.024 0.000 -2.066", "O -0.047 -0.001 2.066", "O 2.147 0.000 0.000", "O -2.216 -0.001 0.002", "Ba -2.045 -1.948 1.951", "Ba -2.046 1.948 1.952", "Ba 2.055 -1.942 -1.954", "Ba 2.055 1.942 -1.954", "Ba -2.109 -1.950 -1.944", "Ba -2.109 1.949 -1.944", "Ba 2.118 -1.940 1.951", "Ba 2.118 1.940 1.951"]}, "run_times": ["r²SCAN+rVV10 relaxation of the unit cell in our DFT code, with starts or steps proposed by the learned potential PET-MAD, and its Berry phases, 2 runs (5 atoms): 30 to 33 s each on 8 vCPUs (AMD EPYC).", "r²SCAN+rVV10 relaxations and elastic bands of a clean wall in our DFT code, with starts or steps proposed by the learned potential PET-MAD (45 atoms): 736 s on 8 vCPUs (AMD EPYC).", "r²SCAN+rVV10 single points in our DFT code, with a search for lower electronic states (45 atoms): 212 s on 8 vCPUs (AMD EPYC).", "r²SCAN+rVV10 relaxations and elastic bands of the clean wall in the defect's cell, in our DFT code, with starts or steps proposed by the learned potential PET-MAD (180 atoms): 3,442 s on 16 vCPUs (AMD EPYC).", "r²SCAN+rVV10 relaxations of the defect with the wall at one place, in our DFT code, with starts or steps proposed by the learned potential PET-MAD, 6 runs (180 atoms): 204 to 589 s each on 16 vCPUs (AMD EPYC, Intel Xeon).", "r²SCAN+rVV10 relaxations in our DFT code, where the defect's forms at the wall's places differed, from each other's: 13 s on 16 vCPUs (Intel Xeon).", "r²SCAN+rVV10 elastic bands of one step of the wall, in our DFT code, with starts or steps proposed by the learned potential PET-MAD, 3 runs (180 atoms): 813 to 1,987 s each on 16 vCPUs (AMD EPYC, Intel Xeon).", "r²SCAN+rVV10 single points in our DFT code, with a search for lower electronic states, 2 runs (180 atoms): 2,652 to 3,055 s each on 16 vCPUs (Intel Xeon, Intel Xeon 6975P-C).", "r²SCAN single points in our DFT code, with a search for lower electronic states, 2 runs (180 atoms): 2,576 to 2,969 s each on 16 vCPUs (Intel Xeon, Intel Xeon 6975P-C).", "PBEsol single points in our DFT code, with a search for lower electronic states, 2 runs (180 atoms): 875 to 1,127 s each on 16 vCPUs (Intel Xeon, Intel Xeon 6975P-C).", "LDA single points in our DFT code, with a search for lower electronic states, 2 runs (180 atoms): 327 to 921 s each on 16 vCPUs (AMD EPYC, Intel Xeon 6975P-C).", "HSE06 single points in our DFT code, with a search for lower electronic states, 2 runs (180 atoms): 205 to 351 s each on one H100."]}